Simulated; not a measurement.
{"material": "amorphous Hf₀.₇Ta₀.₃O₂.₁₅ on SiGe₃", "family": "amorphous insulators on silicon, germanium and other cubic channels", "design": {"channel": "SiGe3", "host": "Hf", "guest": "Ta", "share": 0.3, "nitrogen": 0}, "what": "one cell of amorphous Hf₀.₇Ta₀.₃O₂.₁₅", "formula": "Hf23Ta10O71", "method": "Quenched from the melt with the learned potential PET-MAD, which also gave the vibrations, and relaxed with its cell in r²SCAN (our DFT code). The gap with vibrations is from one snapshot, so its difference from the gap at rest is noisy. A gap is at Γ. It passes over one filled level for every 20 anions, and up to as many empty ones that are spread over fewer than ten atoms. The optical permittivity is from r²SCAN in VASP.", "check_against_measurements": {"summary": "This method failed its check, against internal photoemission from one group on 12 channels and photoemission from seven groups on silicon. Between channels, a change in the insulator's conduction edge over the channel's valence edge was 0.68 eV off (root mean square), where 0.5 was allowed and predicting no change gives 0.70. A change of insulator was 0.69 eV off for electrons, against 0.64, and 0.87 for holes, against 0.92. Without silica, both were about twice as far off as predicting no change. Against internal photoemission, the conduction edges of insulators other than silica lay 0.5 eV too low on silicon, on average, and 0.5 eV too high on germanium. Barriers for holes were 0.7 eV too high on average, and Al₂O₃'s and HfO₂'s on silicon 0.9 to 2.3 eV too high. Nine of the alloy channels weren't compared, SiGe among them. The channel's gap, which the barrier for electrons subtracts, is unchecked, as are the density, the permittivity and the bonds.", "properties": {}}, "caveats": ["By our own rule, a cell is partly crystallised if its cations' strongest Bragg peak is over half a perfect crystal's. Glassy ones have 0.15 to 0.4 of it, and some lie between.", "The hybrid's gaps of these glasses can miss those of real films by about 2 eV either way. Silica's is 9.9 eV against a measured 8.9 (Afanas'ev and Stesmans, 2000)."], "quench_ps": 13.8, "partly_crystallised": false, "density_g_cm3": 7.931, "optical_permittivity_zz": 3.985, "gap_ev": {"r2scan": 4.508, "hse06": 5.483, "dielectric_dependent_pbe0": 6.261, "dielectric_dependent_pbe0_with_vibrations": 6.119}, "cations": {"Hf": {"anions_around": 6.217, "median_bond_angstrom": 2.104}, "Ta": {"anions_around": 5.3, "median_bond_angstrom": 1.938}}, "largest_force_left_ev_angstrom": 0.052, "structure_from_learned_potential": {"lattice_angstrom": [[11.416, 0.0, 0.0], [0.0, 11.416, 0.0], [0.0, 0.0, 11.416]], "sites_fractional": [["Hf", 0.1757, 0.9081, 0.2965], ["O", 0.8128, 0.3201, 0.8515], ["O", 0.976, 0.5755, 0.4059], ["Hf", 0.7634, 0.1479, 0.912], ["O", 0.6764, 0.297, 0.0533], ["O", 0.9201, 0.4042, 0.0894], ["O", 0.4467, 0.1241, 0.5224], ["O", 0.9337, 0.1667, 0.9947], ["O", 0.2301, 0.2194, 0.6063], ["O", 0.8067, 0.1016, 0.239], ["O", 0.2069, 0.939, 0.1068], ["O", 0.3129, 0.3276, 0.8031], ["O", 0.4834, 0.4135, 0.976], ["O", 0.5992, 0.2028, 0.8551], ["Ta", 0.9124, 0.3502, 0.6862], ["Hf", 0.0526, 0.033, 0.0414], ["O", 0.2227, 0.5288, 0.9128], ["O", 0.3442, 0.0836, 0.8061], ["Hf", 0.3408, 0.9807, 0.536], ["Hf", 0.2751, 0.4623, 0.2832], ["O", 0.8062, 0.4717, 0.6385], ["Hf", 0.087, 0.8308, 0.5903], ["Hf", 0.9898, 0.4508, 0.2633], ["O", 0.8138, 0.8609, 0.2968], ["O", 0.62, 0.9463, 0.2793], ["O", 0.1289, 0.4161, 0.3699], ["O", 0.5877, 0.4091, 0.2279], ["Ta", 0.5804, 0.5587, 0.3066], ["O", 0.451, 0.9729, 0.1042], ["O", 0.792, 0.7032, 0.4474], ["O", 0.2877, 0.032, 0.3625], ["O", 0.4834, 0.7209, 0.0675], ["Hf", 0.3825, 0.7238, 0.407], ["Hf", 0.9312, 0.7394, 0.3225], ["O", 0.0754, 0.78, 0.2079], ["Ta", 0.6339, 0.6813, 0.0128], ["O", 0.422, 0.6766, 0.7681], ["O", 0.1376, 0.5064, 0.1599], ["Ta", 0.3628, 0.2639, 0.5231], ["Hf", 0.3048, 0.3856, 0.9642], ["O", 0.2474, 0.8307, 0.4714], ["Hf", 0.4994, 0.2852, 0.1291], ["Hf", 0.2491, 0.9243, 0.7981], ["Ta", 0.351, 0.8333, 0.0768], ["O", 0.6651, 0.0474, 0.0198], ["O", 0.3424, 0.3323, 0.3779], ["Hf", 0.7484, 0.4368, 0.132], ["O", 0.0193, 0.3961, 0.5725], ["O", 0.7023, 0.5222, 0.9777], ["Ta", 0.5354, 0.8105, 0.7385], ["Hf", 0.9888, 0.3294, 0.9401], ["Hf", 0.457, 0.0071, 0.2793], ["Hf", 0.8059, 0.5315, 0.4773], ["O", 0.238, 0.6074, 0.4024], ["O", 0.0273, 0.2447, 0.7729], ["O", 0.7251, 0.7998, 0.0631], ["O", 0.5521, 0.4806, 0.7538], ["O", 0.9976, 0.4647, 0.8126], ["O", 0.2425, 0.7062, 0.0682], ["O", 0.4093, 0.1955, 0.0089], ["O", 0.946, 0.9161, 0.636], ["O", 0.3397, 0.828, 0.2555], ["O", 0.4345, 0.3837, 0.5971], ["O", 0.9504, 0.0915, 0.4759], ["O", 0.6263, 0.7223, 0.8563], ["O", 0.1863, 0.979, 0.6361], ["O", 0.2364, 0.5294, 0.664], ["Ta", 0.0861, 0.6545, 0.0935], ["O", 0.4962, 0.1685, 0.2538], ["O", 0.6366, 0.5078, 0.4495], ["O", 0.3405, 0.3747, 0.1456], ["O", 0.437, 0.6231, 0.5421], ["O", 0.6809, 0.6051, 0.1807], ["O", 0.8084, 0.0564, 0.7757], ["O", 0.1568, 0.7786, 0.761], ["O", 0.3706, 0.8821, 0.9191], ["O", 0.9384, 0.6179, 0.1837], ["O", 0.0389, 0.8471, 0.4138], ["O", 0.4692, 0.897, 0.4415], ["O", 0.8149, 0.4479, 0.3093], ["O", 0.1301, 0.03, 0.8815], ["O", 0.5699, 0.953, 0.8085], ["Hf", 0.7529, 0.9534, 0.1481], ["Hf", 0.1145, 0.601, 0.798], ["O", 0.1555, 0.2757, 0.9654], ["O", 0.3893, 0.8828, 0.676], ["O", 0.0479, 0.655, 0.6155], ["O", 0.4162, 0.575, 0.2877], ["Hf", 0.6682, 0.8484, 0.4293], ["O", 0.0285, 0.6698, 0.9447], ["Hf", 0.622, 0.3848, 0.8755], ["Hf", 0.2036, 0.1981, 0.7856], ["Ta", 0.8483, 0.0485, 0.6133], ["Hf", 0.4869, 0.0633, 0.9246], ["O", 0.5625, 0.7208, 0.3558], ["O", 0.979, 0.2751, 0.2837], ["O", 0.062, 0.0434, 0.2356], ["O", 0.7285, 0.9902, 0.5246], ["Hf", 0.123, 0.5285, 0.5159], ["O", 0.8366, 0.2229, 0.6164], ["O", 0.6191, 0.7968, 0.6031], ["Ta", 0.4122, 0.5399, 0.6776], ["Ta", 0.9434, 0.1255, 0.3179], ["O", 0.9147, 0.9432, 0.0645]]}, "structure_after_r2scan": {"lattice_angstrom": [[11.426, 0.183, 0.106], [0.183, 11.445, 0.291], [0.106, 0.291, 11.299]], "sites_fractional": [["Hf", 0.1732, 0.9005, 0.2887], ["O", 0.8303, 0.315, 0.862], ["O", 0.9776, 0.5804, 0.4065], ["Hf", 0.7873, 0.1388, 0.9322], ["O", 0.6877, 0.2948, 0.0588], ["O", 0.926, 0.4076, 0.0966], ["O", 0.434, 0.1185, 0.5237], ["O", 0.9594, 0.1794, 0.0039], ["O", 0.2298, 0.2519, 0.6104], ["O", 0.8, 0.1008, 0.2273], ["O", 0.2045, 0.931, 0.0988], ["O", 0.3384, 0.3559, 0.7931], ["O", 0.5029, 0.4206, 0.9738], ["O", 0.6211, 0.2099, 0.8554], ["Ta", 0.9087, 0.3417, 0.6936], ["Hf", 0.0478, 0.0253, 0.0345], ["O", 0.2349, 0.5438, 0.9081], ["O", 0.3431, 0.0913, 0.8104], ["Hf", 0.3363, 0.9756, 0.5215], ["Hf", 0.2749, 0.4687, 0.2797], ["O", 0.7895, 0.4622, 0.6685], ["Hf", 0.0872, 0.8353, 0.5863], ["Hf", 0.9907, 0.4485, 0.2731], ["O", 0.8078, 0.8631, 0.3006], ["O", 0.6091, 0.9362, 0.2716], ["O", 0.1327, 0.4149, 0.3785], ["O", 0.5962, 0.3973, 0.2419], ["Ta", 0.5898, 0.545, 0.3236], ["O", 0.44, 0.9666, 0.0796], ["O", 0.7904, 0.6994, 0.4575], ["O", 0.28, 0.0262, 0.346], ["O", 0.4889, 0.7174, 0.0696], ["Hf", 0.3834, 0.7149, 0.4069], ["Hf", 0.9283, 0.7392, 0.3247], ["O", 0.056, 0.7937, 0.1937], ["Ta", 0.6421, 0.6783, 0.0186], ["O", 0.4204, 0.6601, 0.7654], ["O", 0.1335, 0.5007, 0.1605], ["Ta", 0.3645, 0.2677, 0.5168], ["Hf", 0.3236, 0.4022, 0.9638], ["O", 0.2449, 0.8253, 0.4697], ["Hf", 0.5096, 0.2893, 0.1308], ["Hf", 0.2428, 0.9363, 0.7887], ["Ta", 0.3482, 0.8213, 0.0675], ["O", 0.6558, 0.0533, 0.0236], ["O", 0.3392, 0.3238, 0.3646], ["Hf", 0.7534, 0.4311, 0.1395], ["O", 0.9823, 0.4196, 0.561], ["O", 0.7164, 0.521, 0.9812], ["Ta", 0.5198, 0.8001, 0.7465], ["Hf", 0.0024, 0.3458, 0.9461], ["Hf", 0.4459, 0.9964, 0.2573], ["Hf", 0.8158, 0.5267, 0.4989], ["O", 0.2303, 0.6109, 0.3925], ["O", 0.0426, 0.262, 0.7749], ["O", 0.729, 0.7986, 0.0626], ["O", 0.5554, 0.4683, 0.746], ["O", 0.0024, 0.4787, 0.818], ["O", 0.2468, 0.6906, 0.1013], ["O", 0.4191, 0.2119, 0.0043], ["O", 0.9408, 0.9151, 0.6399], ["O", 0.3414, 0.8251, 0.2516], ["O", 0.4435, 0.3851, 0.5759], ["O", 0.9296, 0.0812, 0.468], ["O", 0.6252, 0.713, 0.8579], ["O", 0.1819, 0.9866, 0.6207], ["O", 0.2273, 0.5246, 0.6624], ["Ta", 0.0841, 0.6587, 0.0976], ["O", 0.491, 0.1564, 0.243], ["O", 0.6476, 0.499, 0.4701], ["O", 0.3544, 0.3915, 0.1423], ["O", 0.4239, 0.6147, 0.5464], ["O", 0.6801, 0.596, 0.1846], ["O", 0.8076, 0.0577, 0.7852], ["O", 0.153, 0.7897, 0.7542], ["O", 0.3383, 0.8373, 0.905], ["O", 0.9386, 0.6194, 0.1876], ["O", 0.036, 0.8443, 0.4076], ["O", 0.4662, 0.889, 0.4338], ["O", 0.8166, 0.4524, 0.3217], ["O", 0.1277, 0.0405, 0.8776], ["O", 0.5471, 0.9403, 0.8231], ["Hf", 0.7428, 0.9489, 0.1487], ["Hf", 0.1169, 0.6114, 0.7946], ["O", 0.1754, 0.2986, 0.9569], ["O", 0.3833, 0.8871, 0.6733], ["O", 0.0487, 0.6621, 0.613], ["O", 0.4251, 0.5602, 0.3054], ["Hf", 0.6593, 0.842, 0.4348], ["O", 0.0371, 0.6834, 0.9454], ["Hf", 0.6445, 0.3888, 0.8719], ["Hf", 0.222, 0.2252, 0.791], ["Ta", 0.8367, 0.0418, 0.6172], ["Hf", 0.5031, 0.0833, 0.917], ["O", 0.567, 0.7087, 0.3621], ["O", 0.9752, 0.2721, 0.2899], ["O", 0.0534, 0.037, 0.2266], ["O", 0.7183, 0.9814, 0.5335], ["Hf", 0.1216, 0.5301, 0.5165], ["O", 0.8444, 0.2188, 0.6211], ["O", 0.6043, 0.7909, 0.6088], ["Ta", 0.4079, 0.5191, 0.6856], ["Ta", 0.9339, 0.1215, 0.3089], ["O", 0.8852, 0.9765, 0.0293]]}, "run_times": ["r²SCAN and HSE06 on the channel's crystal in our DFT code (8 atoms): 227 s on 16 vCPUs (AMD EPYC).", "melt, quench and vibrations of the glass with PET-MAD, 6 runs (104 atoms): 1,465 to 3,469 s each on 4 vCPUs (AMD EPYC, Intel Xeon).", "r²SCAN relaxation of the glass in our DFT code, 6 runs (104 atoms): 164 to 480 s each on 16 vCPUs (AMD EPYC).", "levels of the glass in our DFT code, once with HSE06 and twice with dielectric-dependent PBE0, 6 runs (104 atoms): 425 to 805 s each on 16 vCPUs (AMD EPYC, Intel Xeon).", "melt and quench of the insulator on the channel with PET-MAD, 10 runs (230 atoms): 568 to 1,726 s each on 16 vCPUs (AMD EPYC, Intel Xeon).", "r²SCAN relaxation of the stack in our DFT code, 10 runs (230 atoms): 247 to 760 s each on 16 vCPUs (Intel Xeon)."]}